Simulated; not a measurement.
{"formula": "Au3InSn3", "space_group": "R-3", "property": "relaxed structure and formation energy", "method": {"name": "r²SCAN", "program": "dft", "known_error": "On alloys and other crystals with few anions or none in our tests, it missed measured formation enthalpies by 0.05 eV per atom and volumes by 1.5% on average. Its competing phases and elements may have used any of our builds. Put on one zero, their energies agreed within 0.13 meV per atom in nine of ten, but about one magnetic run in fifty ended in another state."}, "notes": ["A learned potential took the relaxation's first steps, and DFT finished it. No distortion of lower symmetry was looked for, except any that an order of spins or orbitals brings, so the crystal may be unstable against one.", "The values with spin–orbit coupling rest on a further run, with no atom moved. All the others leave it out.", "The hull is built from a list of measured and predicted phases of these elements, in the same method. Most of those were relaxed by a learned potential and then loosely by DFT, which in a few left the potential's cell as it was.", "In our tests the cohesive energies of 22 transition metals missed by 0.4 eV per atom on average, and a compound carries its elements' errors in proportion.", "The states at the Fermi level are averaged over about 0.1 eV.", "The formation energy is relative to fcc Au, tetragonal In and grey Sn.", "Our list of phases has no other structure of this formula, so none was compared.", "r²SCAN puts grey tin, the reference for Sn, about 0.1 eV per atom too far below white tin, the metal (against the real difference in Mehl et al., arXiv:2010.07168). So a metal's formation energy can be about 0.1 eV too high for each Sn atom, as our fit to measured intermetallics also finds, with a wide scatter. That changes its energy above the hull only where elemental Sn is a competing phase."], "values": {"formation_energy_eV_per_atom": -0.061, "energy_above_hull_meV_per_atom": 104, "cohesive_energy_eV_per_atom": 3.27, "band_gap_eV": 0.0, "states_at_fermi_level_per_eV_per_atom": 0.37, "unenhanced_sommerfeld_coefficient_mJ_per_K2_per_mol_of_atoms": 0.88, "density_g_per_cm3": 10.07, "volume_Å3_per_atom": 25.01, "magnetic_order": "none", "formation_energy_with_spin_orbit_eV_per_atom": -0.064, "band_gap_with_spin_orbit_eV": 0.0, "states_at_fermi_level_with_spin_orbit_per_eV_per_atom": 0.39, "dimensions_of_bonding": 3, "is_polar": false, "nearest_neighbours_Å": {"Au–Sn": 2.76, "Au–In": 2.91}, "neighbours": {"Au": "5 Sn (4 at 2.76 to 2.86 and 1 at 3.38 Å) and 2 In at 2.91 and 2.97 Å", "In": "6 Au (3 at 2.91 and 3 at 2.97 Å) and 3 Sn at 3.37 Å", "Sn": "5 Au (4 at 2.76 to 2.86 and 1 at 3.38 Å) and 1 In at 3.37 Å"}, "shortest_distances_of_other_pairs_Å": {"Sn–Sn": 3.51, "Au–Au": 3.57}, "lowest_mixture_of_other_formulas": [{"formula": "Au2Sn3", "space_group": "Pnma", "share_of_atoms": 0.571, "formation_energy_eV_per_atom": -0.115, "structure_is_from": "our own calculations"}, {"formula": "Au2InSn", "space_group": "P2_1/m", "share_of_atoms": 0.343, "formation_energy_eV_per_atom": -0.214, "structure_is_from": "Alexandria"}, {"formula": "AuIn2", "space_group": "Fm-3m", "share_of_atoms": 0.086, "formation_energy_eV_per_atom": -0.312, "structure_is_from": "the Materials Project"}], "energy_above_that_mixture_meV_per_atom": 104}, "structure": {"cell": {"a": 8.092, "c": 18.52}, "sites": [["Au", "18f", 0.0091, 0.3751, 0.4222], ["In", "6c", 0, 0, 0.1642], ["Sn", "18f", 0.0086, 0.2963, 0.6016]], "relaxed_in": "r²SCAN", "before_relaxation": {"source": "a calculated one from the Alexandria database", "space_group": "R-3", "cell": {"a": 8.297, "c": 18.118}, "sites": [["Au", "18f", 0.0074, 0.3753, 0.4225], ["In", "6c", 0, 0, 0.1636], ["Sn", "18f", 0.0072, 0.292, 0.5979]]}}, "notes_on_the_results": {"notes": ["No lower state came from starting with parallel spins."]}, "run_times": {"relaxation_and_ground_state": ["The learned potential PET-MAD, first guess at the structure, which DFT may not use (14 atoms): 11 s on 4 vCPUs (AMD EPYC).", "r²SCAN single point, 2 runs (14 atoms): 17 s (98 k-points, light settings) and 29 s (3×3×3 k-mesh, spin-polarised) on 4 vCPUs (Intel Xeon).", "r²SCAN single point, 3 runs (14 atoms): from 4 s to 10 s (both of those: 98 k-points, spin-polarised, light settings) on 16 vCPUs, summing to 22 s.", "r²SCAN relaxation (14 atoms, 5×5×5 k-mesh, 5 steps): 17 s on 16 vCPUs (Intel Xeon).", "r²SCAN single point with band energies (14 atoms, 5×5×5 k-mesh, bands at 112 k-points): 22 s on 16 vCPUs (Intel Xeon).", "r²SCAN single point with density of states (14 atoms, 4×4×4 k-mesh, 8×8×8 k-mesh for the density of states): 22 s on 16 vCPUs (Intel Xeon).", "r²SCAN+SOC single point with density of states (14 atoms, 4×4×4 k-mesh, 8×8×8 k-mesh for the density of states): 1.8 min on 16 vCPUs (Intel Xeon).", "Together these used 55 vCPU-minutes."]}}